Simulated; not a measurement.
{"material": "amorphous Al₄₇Si₃₅Ba₁₈ oxide", "nominal_atomic_percent": {"Al": 18.18, "Ba": 6.96, "O": 61.32, "Si": 13.54}, "how_its_cells_were_made": "The learned potential PET-MAD-S 1.6 cooled 6 melts of about 100 atoms (starting temperature 4000 to 4400 K) at 89 to 96 K/ps, with its pressure corrected to DFT's, to 45% of their starting temperature, and then to 300 K in a few ps. VASP, in r²SCAN+rVV10 without spin, then relaxed each glass's atoms and volume at 0 K. Springs kept the hot anions from pairing. So fast a quench leaves more disorder than a real glass has, and the composition may really crystallise or unmix.", "cell": "Number 4 of 6. One cell's values scatter about the glass's.", "atoms_in_the_cell": {"Al": 18, "Ba": 7, "O": 62, "Si": 14}, "structure": {"method": "A learned potential's quench, last relaxed in r²SCAN+rVV10 by our DFT code.", "cubic_cell_side_angstrom": 11.275, "positions_angstrom": {"Al": [[1.12, 4.75, 0.66], [5.45, 9.09, 4.56], [0.92, 0.4, 11.01], [9.12, 10.55, 6.61], [8.09, 7.53, 5.93], [0.26, 3.18, 9.37], [2.28, 5.88, 9.45], [9.86, 4.37, 1.36], [8.25, 6.68, 2.87], [6.11, 6.01, 4.87], [3.4, 1.9, 3.6], [0.54, 7.81, 8.43], [7.76, 11.26, 0.43], [10.13, 9.07, 4.54], [8.64, 8.26, 8.55], [8.0, 9.85, 3.35], [9.06, 4.64, 5.69], [0.68, 4.91, 6.92]], "Ba": [[7.25, 2.75, 2.87], [4.37, 10.74, 1.07], [2.09, 6.72, 4.23], [5.58, 10.2, 8.13], [0.15, 1.82, 5.72], [6.57, 5.32, 8.96], [10.82, 8.01, 0.42]], "O": [[2.75, 8.51, 0.73], [1.71, 2.37, 3.55], [6.41, 7.86, 5.35], [7.9, 6.98, 7.57], [4.15, 9.06, 9.85], [9.5, 8.53, 6.14], [8.74, 0.88, 10.6], [8.62, 11.0, 2.02], [1.35, 4.47, 10.15], [3.98, 6.73, 2.2], [7.14, 2.87, 10.06], [4.67, 2.92, 11.01], [0.66, 1.6, 9.87], [8.95, 5.12, 2.65], [8.78, 3.1, 0.8], [0.49, 3.37, 7.66], [3.33, 6.13, 10.92], [3.44, 0.15, 3.51], [5.39, 0.73, 9.74], [7.99, 5.93, 5.07], [10.64, 9.71, 2.91], [4.45, 2.41, 2.31], [1.5, 6.36, 1.57], [2.3, 4.89, 6.13], [1.45, 8.87, 7.42], [2.13, 10.72, 5.66], [8.89, 2.96, 4.98], [6.48, 1.19, 0.76], [8.15, 9.84, 7.91], [5.4, 4.65, 1.43], [4.5, 6.16, 5.69], [0.17, 3.46, 1.68], [3.64, 5.8, 8.29], [6.42, 6.43, 3.06], [0.92, 6.14, 8.12], [4.86, 10.44, 5.6], [6.97, 9.71, 0.27], [8.82, 10.51, 4.76], [1.69, 7.74, 9.82], [10.72, 5.47, 0.4], [8.72, 8.16, 3.74], [1.68, 1.18, 1.17], [7.71, 7.75, 9.99], [8.86, 1.08, 6.85], [4.81, 3.95, 7.02], [10.85, 10.83, 0.57], [8.2, 3.87, 7.12], [2.7, 4.05, 1.27], [10.29, 8.19, 9.09], [6.3, 9.75, 3.19], [9.78, 3.3, 9.68], [5.96, 4.22, 4.68], [10.72, 5.14, 5.73], [1.91, 10.35, 10.47], [0.56, 8.71, 4.94], [6.53, 2.07, 6.06], [5.94, 7.15, 0.53], [10.94, 10.68, 6.47], [3.68, 8.88, 4.16], [4.09, 2.34, 5.11], [8.32, 7.6, 1.31], [10.81, 1.16, 2.74]], "Si": [[4.18, 3.53, 1.15], [3.45, 10.41, 4.76], [2.9, 6.9, 0.97], [8.12, 2.4, 6.37], [5.33, 3.13, 5.71], [10.32, 11.02, 2.06], [0.93, 9.71, 6.18], [3.75, 5.22, 6.8], [5.46, 6.23, 1.76], [5.9, 1.91, 10.63], [7.25, 8.1, 0.2], [8.72, 2.5, 10.54], [0.84, 2.06, 2.22], [2.68, 8.96, 10.37]]}}, "density": {"method": "The volume that VASP's r²SCAN+rVV10 gave after the learned potential's quench.", "known_error": "It was 4% from the measured density (root mean square) in 45 oxide glasses and dense films.", "g_per_cm3": 3.28}, "thermal_conductivity": {"method": "Calculated by the harmonic theory of Allen and Feldman, in r²SCAN+rVV10 without spin, by our plane-wave PAW DFT code. That relaxed the cell's atoms again at its volume, to 0.003 eV/Å, and found its force constants by perturbation theory, at 500 eV and Γ. They were interpolated to 4×4×4 wavevectors, with the long-ranged forces of the Born charges. A mode's diffusivity sums its couplings to the others by the heat flux, and we gave that sum's delta function a Gaussian's standard deviation of 1.4 meV, which is four spacings of the lower half of the modes. The modes have Bose–Einstein statistics, and the structure is frozen at every temperature. Anharmonicity, the long free paths of sound waves, any electrons' heat and a film's interfaces are left out.", "known_error": "It usually reads low, and it failed its check on films. For about 55 bulk oxide glasses at room temperature, it gave a median 0.8 of the measured value, and 0.65 to 1.1 for eight in ten. About a quarter of those were measured as diffusivities, which we multiplied by our own heat capacities. For 19 oxide and nitride films the median was 0.8 too, but that range was 0.5 to 1.6, and it predicted the changes between one laboratory's films no better than assuming none. In–Zn and In–Ga–Zn oxides read 0.45 to 0.75, and no oxide of Hf or Zr could be checked. Other temperatures are nearly unchecked, and the cold values can be much lower still, as Si₃N₄'s was at 100 K.", "cautions": ["Some of these results are doubtful; see the notes after them."], "at_300_k_w_per_m_k": 0.835, "along_x_y_and_z_at_300_k_w_per_m_k": [0.902, 0.832, 0.77], "by_temperature_w_per_m_k": {"100 K": 0.418, "150 K": 0.58, "200 K": 0.694, "250 K": 0.775, "300 K": 0.835, "400 K": 0.913, "500 K": 0.959, "600 K": 0.988}, "notes_on_the_results": {"cautions": ["In this cell, some interpolated modes away from Γ are imaginary, and are left out."]}}, "dielectric_response": {"method": "Perturbation theory in r²SCAN+rVV10 by our DFT code, on a shifted 2×2×2 mesh, with the ions' part from the harmonic modes at Γ. One soft mode can dominate that part in a cell.", "known_error": "These weren't themselves checked against measurements. In 356 oxide cells both constants were a median 2% above those of a method in VASP, whose static constant erred by about 25% against measured oxides. That one was 1.6 to 1.8 times too high for five of nine films with much La or Zr, and only 0.4 to 0.6 of the four highest measured constants, those of Nb₂O₅, SrTa₂O₆, LaLuO₃ and a bismuth borate.", "electronic_dielectric_constant": 2.57, "static_dielectric_constant": 8.08, "mean_born_charges_e": {"Al": 2.65, "Ba": 2.63, "O": -1.75, "Si": 3.03}}, "run_times": ["r²SCAN+rVV10 relaxation, perturbation theory with a field and Allen–Feldman sums in our DFT code (101 atoms): 466 s on 16 vCPUs (AMD EPYC)."]}